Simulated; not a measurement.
{"formula": "WMoSe4", "space_group": "Cmm2", "property": "point defect", "of": {"defect": "Se vacancy", "site": ["Se", "4e", 0, 0.1247, 0.3323]}, "method": {"name": "DD-RSH-CAM supercell at one k-point, with the atoms held where r²SCAN+rVV10 left them after a search in PBEsol, and corrected for its size", "program": "VASP 6.6.1, with our DFT code for the band gap and the permittivities, and pydefect 0.10.1 for the correction", "known_error": "Seven anion vacancies' levels were 0.2 eV from measured ones on average."}, "notes": ["Charges from +2 to −4 were calculated, in a supercell of 48 atoms whose images lie 10.1 Å apart. There, at one mean-value k-point, away from Γ, VASP relaxed 15 defect structures with PBEsol, and then, with r²SCAN+rVV10, the best at each charge that the defect held. A relaxation stops, often at its first step in the second functional, once it is predicted to gain under 4 meV more in the first or 8 meV in the second, and that gain is counted. One that runs out of steps may have up to 50 meV left. The size correction (after Kumagai and Oba) uses a static permittivity of 6.2 to 15.4 by axis. Of two sites it is on the one that is lowest at a charge of +2, by 0.04 eV in PBEsol. Its other charges were started only there, and on another site its levels may differ."], "caution": "The crystal's structure or ground state is in some doubt; see the notes after the results.", "structure": {"cell": {"a": 3.311, "b": 13.329, "c": 5.713}, "sites": [["W", "2a", 0, 0, 0], ["Mo", "2b", 0, 0.5, 0.4978], ["Se", "4e", 0, 0.1247, 0.3323], ["Se", "4e", 0, 0.3756, 0.8327]], "relaxed_in": "r²SCAN+rVV10", "starting_structure": "a calculated one from the Open Quantum Materials Database"}, "values": {"host_band_gap_eV": 1.49, "stable_charges": [0, -1], "transition_levels": [{"charges": "0/-1", "above_valence_band_eV": 0.84, "below_conduction_band_eV": 0.65}]}, "ground_state": {"method": "r²SCAN+rVV10", "program": "our DFT code", "energy_above_hull_meV_per_atom": 6, "magnetic_order": "none"}, "notes_on_the_results": {"notes": ["VASP then ran DD-RSH-CAM on three of the defect's structures and on the perfect cell, with the atoms held. Those are the states that were stable in r²SCAN or might become so, and the hybrid hasn't tested any other charge. The valence-band top is the perfect cell's highest level, moved by r²SCAN's step from its k-point to the true top, and the gap of 1.5 eV is DD-RSH-CAM's by our DFT code. These values leave out spin–orbit coupling, which narrows the ground state's gap by 0.04 eV. DD-RSH-CAM's share of exact exchange falls from 100% at short range to 8% at long range, which is the inverse of the crystal's electronic permittivity, and is half way between at 0.4 Å. Where a band edge is made of d levels whose shell isn't full, DD-RSH-CAM's gap can be far too wide: by 1 to 3 eV in the monoxides from MnO to NiO (Liu et al., 2020, J. Phys.: Condens. Matter 32, 015502). In our tests it is 0.7 eV too wide in TiO₂, whose shell is empty, and in LiCoO₂, whose cobalt has no moment, it is 6.5 eV where HSE06 gives 4.2.", "As the Fermi level rises through the gap, the defect's charge goes from 0 to −1. (0/−1) lies 0.84 eV above the valence-band top and 0.65 eV below the conduction-band bottom. No positive state was found to be stable in the gap.", "Counting from the valence-band top, the study from r²SCAN+rVV10's energies, in HSE06's gap of 1.5 eV, has (0/−1) at 0.93 eV. That puts (0/−1) 0.57 eV below HSE06's conduction-band bottom.", "At a charge of 0, its nearest W (at first 2.52 Å away) moves by under 0.05 Å on average, and its 2 nearest Mo (at first 2.53 Å away) move about 0.05 Å inwards. At a charge of −1, with one unpaired electron and 76% of the atoms' spin on two Mo and one W, its nearest W (at first 2.52 Å away) moves about 0.05 Å inwards, and its 2 nearest Mo (at first 2.53 Å away) move about 0.05 Å outwards.", "The remaining notes are on the crystal's structure and ground state.", "Another structure of this formula, one from the Materials Project in space group P-6m2, lies 5 meV per atom below the crystal.", "At its size, the gap in r²SCAN+rVV10 is typically 20 to 40% too narrow, by our tests, and can be under half the real one."]}, "run_times": {"this_property": ["Our DFT code, r²SCAN DFPT permittivity and Born charges with their ground state (6 atoms, 144 k-points, further k-points of its own for the field's response): 24 s on 16 vCPUs (AMD EPYC).", "Our DFT code, RPA@r²SCAN dielectric matrix at one q-point with its ground state (6 atoms, 6 k-points, 1,132 empty bands, 150 eV screening cutoff): 29 s on 16 vCPUs (AMD EPYC).", "Our DFT code, DD-RSH-CAM single point (6 atoms, 144 k-points): 51 s on 16 vCPUs (AMD EPYC).", "Our DFT code, DD-RSH-CAM's screened stand-in single point with band energies (6 atoms, 144 k-points, bands at 4 k-points): 97 s on 16 vCPUs (AMD EPYC).", "Our DFT code, r²SCAN single point, 2 runs (6 atoms): 8 s (80 k-points) and 12 s (360 k-points) on 4 vCPUs (AMD EPYC).", "Our DFT code, r²SCAN single point with band energies, 4 runs (6 atoms): from 9 s (80 k-points, bands at 10 k-points) to 15 s (80 k-points, bands at 100 k-points) on 4 vCPUs (AMD EPYC), summing to 47 s.", "Our DFT code, HSE06 single point with band energies (6 atoms, 144 k-points, bands at 4 k-points): 81 s on 16 vCPUs (AMD EPYC).", "Our DFT code, r²SCAN DFPT Γ-point phonons, permittivity and Born charges with their ground state (6 atoms, 144 k-points, further k-points of its own for the field's response): 37 s on 16 vCPUs (AMD EPYC).", "pydefect, finite-size charge corrections, 19 runs: 2 to 3 s each on 4 vCPUs, summing to 45 s.", "Its runs, timed or not, include those on the perfect crystal, and the semilocal search for the defect's structures."]}}